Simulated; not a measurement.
{"formula": "Sr6BiSb2As", "space_group": "P2_1/c", "property": "Bader charges", "method": {"name": "r²SCAN+rVV10, with Bader's analysis of the density", "program": "our DFT code", "known_error": "In our tests on over 100 crystals, our DFT code's and VASP's mean charges of an element differed by 0.01 e in the median, and by about 0.3 e at most, in perchlorates, where our DFT code's match a calculation with all the electrons."}, "notes": ["A Bader charge is not an oxidation state: in a salt it's usually smaller, and in an alloy it also counts how the atoms share the space.", "Our own script averages the atoms' charges, and gives any maximum of the density on a bond between two like atoms of a non-metal or metalloid to those atoms.", "The values leave out spin–orbit coupling.", "The remaining notes are on the crystal's structure and ground state.", "Without spin–orbit coupling, the gap in r²SCAN+rVV10 of a compound of Pb, Bi or Po can be far wider than the real one, as it is in PbTe and Bi₂Te₃.", "With spin–orbit coupling a gap in r²SCAN+rVV10 is usually too narrow, so it needn't be nearer the real one than the gap without."], "structure": {"cell": {"a": 8.055, "b": 8.63, "c": 13.895, "beta": 124.68}, "sites": [["Sr", "4e", 0.1277, 0.1787, 0.4353], ["Sr", "4e", 0.2441, 0.6994, 0.4213], ["Sr", "4e", 0.4072, 0.0766, 0.2587], ["Bi", "2a", 0, 0, 0], ["Sb", "4e", 0.2193, 0.0778, 0.745], ["As", "2d", 0.5, 0, 0.5]], "relaxed_in": "r²SCAN+rVV10", "starting_structure": "a calculated one from the Alexandria database"}, "values": {"mean_charges_e": {"Sr": 1.39, "Bi": -2.04, "Sb": -2.1, "As": -2.11}, "mean_basin_volumes_Å3": {"Sr": 24.1, "Bi": 64.3, "Sb": 68.8, "As": 50.9}}, "ground_state": {"method": "r²SCAN+rVV10", "program": "our DFT code", "energy_above_hull_meV_per_atom": 70, "magnetic_order": "none"}, "run_times": {"this_property": ["Our DFT code, r²SCAN+rVV10 single point with Bader charges (20 atoms, 60 k-points): 26 s on 16 vCPUs (AMD EPYC)."]}}